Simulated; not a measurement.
{"formula": "LiYCr2O8", "space_group": "I-4m2", "property": "refractive index and optical absorption", "method": {"name": "r²SCAN by independent particles, moved to HSE06's gap, without excitons, local fields, phonons or spin–orbit coupling", "program": "dft", "known_error": "In our tests on 54 crystals with direct gaps over 1.2 eV, it missed the refractive index measured below the gap by 3% on average, while Abbe numbers were about a quarter too high, and absorption near the edge was often only half the measured."}, "notes": ["The chromate ion also absorbs light below this gap, by an excitation within the ion, so the gap is no edge of absorption. The onsets and the Abbe number are then too high, and the index too low.", "The onsets share the error of HSE06's gap. We have no test on chromates, and in our tests on 35 oxides of other early transition metals with wide gaps, HSE06 lay 1.0 eV above the measured edge of absorption on average.", "The remaining notes are on the crystal's structure and ground state.", "The gap in r²SCAN is typically 20 to 30% too narrow, by our tests."], "values": {"refractive_index_at_long_wavelengths": 2.13, "electronic_permittivity": 4.53, "refractive_index_at_589_nm": 2.22, "refractive_index_at_589_nm_by_polarisation": {"across c": 2.18, "along c": 2.31}, "birefringence_at_long_wavelengths": 0.121, "birefringence_at_589_nm": 0.13, "abbe_number": 15, "onset_of_direct_absorption_at_1_per_μm_eV": 3.64, "onset_above_band_gap_eV": 0.18, "onset_of_direct_absorption_at_10_per_μm_eV": 4.1, "direct_absorption_at_589_nm_per_μm": 0, "efficiency_of_an_ideal_solar_cell_0.5_μm_thick_by_direct_absorption_percent": 0.7}, "structure": {"cell": {"a": 7.042, "c": 6.145}, "sites": [["Li", "2a", 0, 0, 0], ["Y", "2c", 0, 0.5, 0.25], ["Cr", "2b", 0, 0, 0.5], ["Cr", "2d", 0, 0.5, 0.75], ["O", "8i", 0.1863, 0, 0.6584], ["O", "8i", 0.3172, 0, 0.0838]], "relaxed_in": "r²SCAN", "starting_structure": "a calculated one, made by putting other elements into a structure from the Materials Project or the Crystallography Open Database and relaxing it with the learned potential PET-OMat"}, "ground_state": {"method": "r²SCAN", "program": "dft", "energy_above_hull_meV_per_atom": 3, "magnetic_order": "none"}, "notes_on_the_results": {"notes": ["Every transition is moved up by 1.06 eV, which makes the least direct gap 3.45 eV, as in HSE06. That is also its band gap.", "The transition across r²SCAN's least direct gap, at Γ, is forbidden or nearly so: its Kane energy 2|p|²/m is under 0.01 eV. The first transition at that point whose mean Kane energy is 1 eV or more lies 2.58 eV higher.", "Some polarisation reaches 1 per μm at 3.62 eV, and at 3.93 eV all of them do, a spread of 0.31 eV. By axis, it is first reached at 3.62 eV across c and 3.93 eV along c.", "Up to 10 eV, the mean ε₂, smoothed by 0.1 eV, has peaks of 8.4 at 4.6 eV, 5.2 at 6.6 eV and 5.5 at 8.3 eV."]}, "run_times": {"this_property": ["HSE06 single point (12 atoms, 4×4×4 k-mesh): 10 s on 16 vCPUs (AMD EPYC).", "r²SCAN single point with independent-particle optics (12 atoms, 5×5×5 k-mesh, 95 bands, k·p interpolation between the k-points): 34 s on 4 vCPUs (AMD EPYC).", "r²SCAN single point with independent-particle optics (12 atoms, 5×5×5 k-mesh, 1 k-point for the optics, 33 empty bands): 12 s on 4 vCPUs (AMD EPYC).", "Together these used 5.7 vCPU-minutes."]}}